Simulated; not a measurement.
{"subject": "Si₃Ge with Sb on 0.694% of the Si sites (2.5×10²⁰ cm⁻³)", "series": ["Dopants on 0.694% of the Si sites of Si₃Ge (2.5×10²⁰ cm⁻³)", "Sb on Si in Si₃Ge"], "host": {"name": "Si₃Ge", "space_group": "P-4m2", "conventional_vectors_ang": {"a": [0.0, -3.886, 0.0], "b": [3.886, 0.0, 0.0], "c": [0.0, 0.0, 5.493]}, "about": "Its lattice was relaxed beforehand in our DFT code, with r²SCAN. It's an ordered model of an alloy whose real crystals are usually disordered.", "conduction_edge_at": "M", "valence_edge_at": "Γ"}, "cell": {"about": "One neutral dopant in a periodic cell with the undoped lattice, so the dopants form an ordered array, all of them substitutional, with no pairs, clusters or compensating defects. It doesn't show whether so much can be dissolved, or how much of it would be active in a real sample. In particular, one neutral dopant can't form a negative DX centre by taking another's electron.", "formula": "Ge48Si143Sb", "nearest_dopants_apart_ang": 15.5, "vectors_ang": [[15.542, 0.0, 0.0], [0.0, 15.542, 0.0], [0.0, 0.0, 16.478]]}, "structure": {"method": "r²SCAN in VASP 6.6.1 (our patched build), on a k-mesh of 3×3×3, through Γ, with our own optimiser. PBEsol first relaxed 12 starts with no symmetry in a cell of 64 atoms: the dopant on each of the 2 distinct sites, and on the best one or two, with its neighbours moved out or in, with a bond broken in either of two ways, and shaken. r²SCAN then relaxed the lowest few there, each with the symmetry that it nearly had, and the best once more with no symmetry and a bond stretched. The lowest, and up to three others that might be lower at this concentration, were then relaxed in this cell. A form with less symmetry is taken only if it's lower by about 0.03 eV. In r²SCAN, a dopant whose valence differs from the replaced atom's began with a moment, and unless one is given lost it, or was lower without it. A hybrid's own relaxation, which wasn't run, might trap a carrier that this leaves free.", "site": "Si 2g, beside 2 Si and 2 Ge", "point_group": "mm2", "keeps_the_site's_symmetry": true, "dopant's_move_ang": 0.01, "bonds_ang": ["Si 2.567", "Si 2.567", "Ge 2.608", "Ge 2.608"], "the_replaced_atom's_bonds_ang": ["Si 2.362", "Si 2.362", "Ge 2.396", "Ge 2.396"], "atoms_near_the_dopant_ang": ["Sb 0.000 0.000 0.000", "Si 2.105 0.000 1.469", "Si -2.105 0.000 1.469", "Ge 0.000 -2.118 -1.521", "Ge 0.000 2.118 -1.521", "Si 1.959 -1.976 2.733", "Si 1.959 1.976 2.733", "Si -1.960 -1.976 2.733", "Si -1.960 1.976 2.733", "Si 0.000 3.931 0.030", "Si 0.000 -3.931 0.030", "Si 3.932 0.000 -0.002", "Si -3.932 0.000 -0.002", "Si 1.984 -1.956 -2.837", "Si 1.984 1.956 -2.837", "Si -1.984 -1.956 -2.837", "Si -1.984 1.956 -2.837"], "other_forms": [{"energy_over_it_eV": 0.08, "site": "Si 1c, beside 4 Si", "point_group": "-42m", "keeps_the_site's_symmetry": true, "dopant's_move_ang": 0.0, "bonds_ang": ["Si 2.568", "Si 2.568", "Si 2.568", "Si 2.568"]}], "notes": ["Another site or form lies close, and the other methods might prefer it."]}, "lattice_strain": {"no_result": "It's left out, as this cell's k-mesh is too coarse. "}, "bands": {"method": "Each method is a self-consistent run in VASP 6.6.1 (our patched build) on the structure above, with a Gaussian smearing of 0.08 eV and no spin–orbit coupling. Our own script unfolds its orbitals by projecting them on the host's Bloch states. A doped cell's band edge is where most of the weight of the host's edge state has gone, so the dopant's own states may lie in the gap beyond it. Where the dopant splits degenerate states, an edge or valley is the mean of those that fold onto one k-point of the cell. Changes are from the same cell with no dopant, and an edge's own shift is against the mean potential at the cores of the host's atoms beyond the dopant's neighbours. A share on an atom is that of the weight within all the atoms' spheres. Carriers count as free where over half of their orbital (or 35%, if that gives a whole number of them) lies on the host's few states nearest the edge, or nearly all on its nearest dozen, and the edge itself holds some. Two filled orbitals that share one such state evenly count as one. The plane waves reach 330 eV, with the PAW files Ge_GW, Sb_GW and Si_GW. The undoped host's Fermi surface for that many carriers comes from fine k-meshes of its primitive cell, in the same method, at 0 K, and gives the rigid bands' values. The unfolded band's shift and slope at 2 pairs of k-points then give the values with the dopant, and those with the same carriers in a uniform background in its place. Those points lie away from the array's Bragg planes, on HSE06's surface for the nearest of 0.5, 1, 2 or 3 carriers in the cell. An ordered array also slows an orbital just by mixing in the host's states that it folds nearby, as a random alloy wouldn't. So the slope is divided by that which the same mixture of up to 14 of the nearest would have in the rigid bands. The Fermi level and the edges keep the array's repulsion between those states, except among nearly level ones, whose mean is taken. The optical mass is ne²/ε₀ωp², with ωp unscreened, so a measured plasma edge lies lower by about √ε∞. It has no enhancement by phonons. None of these functionals has the carriers' dynamical screening, which narrows a real doped crystal's gap, and only the hybrid has part of their exchange. The array folds host states near the conduction edge onto each other, and the dopant's self-consistent potential mixes them. The scattering potential is the root-mean-square matrix element between those that first become nearly level, about 0.18 eV from the edge and 0.38 Å⁻¹ apart, times the cell's volume. Where a second band is nearly level at the same wavevector, the mean includes the element with it too, which may be zero by symmetry. In the Born approximation the rate of scattering between them goes as its square. It isn't a mobility, and says nothing of scattering between other states. It's left out where the dopant mixes them strongly with further levels.", "known_error": "The masses missed our check against measured plasma energies: for 10 pairs of host and dopant, HSE06's median error was 32%, and the meta-GGAs' 19 to 34%. In HSE06, Mo in In₂O₃ got no mass, and counts as a miss. P in Ge was within 1%, Sn in In₂O₃ about 10% too light, C in GaAs 45% too heavy, and Nb in SrTiO₃ 65% too light. Two labs' masses for Al in ZnO themselves differ by a factor of 1.8. The rise of the absorption edge, or of the Fermi level over the valence edge, missed our check: for 10 donors in oxides and GaN, HSE06's was always above the measured one, by a median of 0.24 eV, or 82%, and the meta-GGAs' by 0.23 to 0.29 eV. It had the right order in 39 of the 41 pairs of one lab's samples that differ by over 0.05 eV. The gap's narrowing by carriers missed our check: for Si in β-Ga₂O₃ and Zn in GaAs, HSE06 gave only about 12% of that inferred from measurements, and the meta-GGAs about 5%. In our tests on F in ZnO and Al in Si, a cutoff of 620 eV with finer grids moved the meta-GGAs' change of gap, Fermi level and mass by at most 1%. For Al in 54 atoms of Si, a finer k-mesh moved HSE06's by 3%, 1% and under 1%. The array's shape matters. For 147 dopants in two shapes of cell, scaled to one concentration, r²SCAN's change of gap differed by a median of 0.012 eV (28% of it), and for one in ten by over 0.04 eV, or more than its own size. Between two shapes of cell, for 120 donors and acceptors in r²SCAN, the dopant's effect on the Fermi level differed by a median of 0.006 eV (2% of its depth), and for one in ten by over 0.04 eV (9%). Its effect on the mass differed by under 4% of the mass for nine in ten. ", "r²SCAN, a meta-GGA": {"k_mesh": "3×3×3, through Γ", "spin": "It was run without spin.", "outcome": "Each dopant gives 1 free electron to the host's conduction band, or 2.5×10²⁰ cm⁻³.", "undoped_gap_eV": 0.553, "gap_change_eV": -0.013, "conduction_edge": {"shift_eV": -0.026, "weight_kept_percent": 100, "on_the_dopant_percent": 1.4}, "valence_edge": {"shift_eV": -0.013, "weight_kept_percent": 99, "on_the_dopant_percent": 0.7}, "next_valleys": [{"band": "conduction", "at": "0.33 of the way from Γ to Z", "from_the_edge_when_undoped_eV": 0.189, "change_eV": 0.0}], "free_electrons": {"with_the_dopant": {"fermi_level_above_the_conduction_edge_eV": 0.254, "fermi_level_above_the_valence_edge_eV": 0.794, "optical_mass_in_electron_masses": 0.431, "unscreened_plasma_energy_eV": 0.897}, "undoped_in_a_uniform_background": {"gap_change_eV": 0.0, "fermi_level_above_the_conduction_edge_eV": 0.252, "optical_mass_in_electron_masses": 0.434, "unscreened_plasma_energy_eV": 0.893}, "undoped_with_rigid_bands": {"fermi_level_above_the_conduction_edge_eV": 0.253, "optical_mass_in_electron_masses": 0.434, "optical_mass_by_axis": {"across c": 0.519, "along c": 0.327}, "unscreened_plasma_energy_eV": 0.893, "states_at_the_fermi_level_per_eV_cm3": 2.5e+21}, "rigid_bands'_change_with_spin_orbit_coupling": {"fermi_level's_depth_eV": 0.0, "optical_mass_percent": 0}}, "band_at_the_fermi_surface": {"slope_over_the_undoped_band's": 1.01, "at_each_pair_of_k_points": [1.01, 1.0], "with_only_the_seven_nearest_put_down_to_the_array": 1.01, "with_the_array's_own_slowing": 1.0, "weight_kept_percent": 99, "on_the_dopant_percent": 1.6, "mostly_in_its_shell": "p", "on_the_replaced_atom_when_undoped_percent": 0.5}, "scattering_potential_for_electrons_eV_ang3": 5.0}, "TASK, a meta-GGA made for band gaps": {"k_mesh": "3×3×3, through Γ", "spin": "It was run without spin.", "outcome": "Each dopant gives 1 free electron to the host's conduction band, or 2.5×10²⁰ cm⁻³.", "undoped_gap_eV": 0.756, "gap_change_eV": -0.024, "conduction_edge": {"shift_eV": -0.038, "weight_kept_percent": 100, "on_the_dopant_percent": 1.3}, "valence_edge": {"shift_eV": -0.014, "weight_kept_percent": 99, "on_the_dopant_percent": 0.7}, "next_valleys": [{"band": "conduction", "at": "0.33 of the way from Γ to Z", "from_the_edge_when_undoped_eV": 0.254, "change_eV": 0.005}], "free_electrons": {"with_the_dopant": {"fermi_level_above_the_conduction_edge_eV": 0.3, "fermi_level_above_the_valence_edge_eV": 1.033, "optical_mass_in_electron_masses": 0.443, "unscreened_plasma_energy_eV": 0.885}, "undoped_in_a_uniform_background": {"gap_change_eV": -0.01, "fermi_level_above_the_conduction_edge_eV": 0.299, "optical_mass_in_electron_masses": 0.445, "unscreened_plasma_energy_eV": 0.882}, "undoped_with_rigid_bands": {"fermi_level_above_the_conduction_edge_eV": 0.297, "optical_mass_in_electron_masses": 0.447, "optical_mass_by_axis": {"across c": 0.557, "along c": 0.321}, "unscreened_plasma_energy_eV": 0.88, "states_at_the_fermi_level_per_eV_cm3": 2.2e+21}}, "band_at_the_fermi_surface": {"slope_over_the_undoped_band's": 1.01, "at_each_pair_of_k_points": [1.02, 1.0], "with_only_the_seven_nearest_put_down_to_the_array": 1.01, "with_the_array's_own_slowing": 1.0, "weight_kept_percent": 99, "on_the_dopant_percent": 1.5, "mostly_in_its_shell": "p", "on_the_replaced_atom_when_undoped_percent": 0.5}, "scattering_potential_for_electrons_eV_ang3": 13.0}, "LAK, a meta-GGA made for gaps and bonding": {"k_mesh": "3×3×3, through Γ", "spin": "It was run without spin.", "outcome": "Each dopant gives 1 free electron to the host's conduction band, or 2.5×10²⁰ cm⁻³.", "undoped_gap_eV": 0.929, "gap_change_eV": -0.015, "conduction_edge": {"shift_eV": -0.027, "weight_kept_percent": 100, "on_the_dopant_percent": 1.5}, "valence_edge": {"shift_eV": -0.012, "weight_kept_percent": 99, "on_the_dopant_percent": 0.7}, "next_valleys": [{"band": "conduction", "at": "0.33 of the way from Γ to Z", "from_the_edge_when_undoped_eV": 0.156, "change_eV": -0.001}], "free_electrons": {"with_the_dopant": {"fermi_level_above_the_conduction_edge_eV": 0.227, "fermi_level_above_the_valence_edge_eV": 1.141, "optical_mass_in_electron_masses": 0.445, "unscreened_plasma_energy_eV": 0.882}, "undoped_in_a_uniform_background": {"gap_change_eV": 0.002, "fermi_level_above_the_conduction_edge_eV": 0.225, "optical_mass_in_electron_masses": 0.449, "unscreened_plasma_energy_eV": 0.878}, "undoped_with_rigid_bands": {"fermi_level_above_the_conduction_edge_eV": 0.226, "optical_mass_in_electron_masses": 0.448, "optical_mass_by_axis": {"across c": 0.513, "along c": 0.358}, "unscreened_plasma_energy_eV": 0.879, "states_at_the_fermi_level_per_eV_cm3": 2.7e+21}}, "band_at_the_fermi_surface": {"slope_over_the_undoped_band's": 1.01, "at_each_pair_of_k_points": [1.02, 1.0], "with_only_the_seven_nearest_put_down_to_the_array": 1.0, "with_the_array's_own_slowing": 1.0, "weight_kept_percent": 99, "on_the_dopant_percent": 1.8, "mostly_in_its_shell": "p", "on_the_replaced_atom_when_undoped_percent": 0.5}, "scattering_potential_for_electrons_eV_ang3": 7.0}, "no_result": {"HSE06": "It wasn't run in this cell."}, "agreement": "The methods agree on the number of free carriers. At the undoped lattice the gap narrows in r²SCAN, TASK and LAK. Against the rigid bands', the optical mass changes by no more than 8% in r²SCAN, TASK and LAK."}, "run_times": ["PBEsol relaxation of a doped cell in VASP, 12 runs (64 atoms): 243 to 478 s each on 8 vCPUs (AMD EPYC, Intel Xeon).", "r²SCAN relaxation of a doped cell in VASP, 4 runs (64 to 192 atoms): 422 to 2,670 s each on 32 vCPUs (AMD EPYC, Intel Xeon).", "r²SCAN relaxation of a doped cell in VASP (64 atoms): 821 s on 16 vCPUs (Intel Xeon).", "r²SCAN bands of the doped cell in VASP (192 atoms): 2,730 s on 32 vCPUs (AMD EPYC).", "r²SCAN bands of the undoped cell in VASP (192 atoms): 1,219 s on 32 vCPUs (AMD EPYC).", "r²SCAN bands of the undoped cell with carriers in a uniform background in VASP (192 atoms): 1,813 s on 32 vCPUs (Intel Xeon).", "TASK bands of the doped cell in VASP (192 atoms): 2,312 s on 32 vCPUs (Intel Xeon).", "TASK bands of the undoped cell in VASP (192 atoms): 1,867 s on 32 vCPUs (Intel Xeon).", "TASK bands of the undoped cell with carriers in a uniform background in VASP (192 atoms): 1,649 s on 32 vCPUs (AMD EPYC).", "LAK bands of the doped cell in VASP (192 atoms): 3,368 s on 32 vCPUs (Intel Xeon).", "LAK bands of the undoped cell in VASP (192 atoms): 1,944 s on 32 vCPUs (AMD EPYC).", "LAK bands of the undoped cell with carriers in a uniform background in VASP (192 atoms): 1,388 s on 32 vCPUs (Intel Xeon).", "r²SCAN stress of the doped cell in VASP (192 atoms): 3,015 s on 32 vCPUs (Intel Xeon).", "r²SCAN stress of the undoped cell in VASP (192 atoms): 2,603 s on 32 vCPUs (AMD EPYC)."]}